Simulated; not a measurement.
{"formula": "Ra3CoNb2O9", "space_group": "P-3m1", "property": "band gap", "method": {"name": "HSE06, without phonons or spin–orbit coupling, but for the values that name the coupling", "program": "dft", "known_error": "In our tests on 44 magnetic insulators of 3d metals, HSE06 missed the measured gap, mostly an edge of absorption, by 0.7 eV on average, and was usually too wide."}, "notes": ["Whether the gap is direct is judged in the zone of the magnetic cell, which is twice as large as the crystal's primitive cell and folds its bands.", "Excitations within a partly filled d shell can absorb light far below this gap.", "That is with the moments along c, and is only an estimate, since a magnet's band edges may be other states in the two methods.", "The remaining notes are on the crystal's structure and ground state.", "Nearly all the compounds of Ra from which the hull is built are copies of like elements' compounds, so a missing competing phase is likelier than usual.", "r²SCAN+U can choose the wrong magnetic order, or give one to a crystal that really has none."], "values": {"band_gap_eV": 3.65, "gap_type": "indirect", "least_direct_gap_eV": 3.78, "band_gap_with_spin_orbit_eV": 3.64, "sizes_of_the_largest_moments_within_atomic_spheres_μB": {"Co": 2.68}}, "structure": {"cell": {"a": 5.866, "c": 7.201}, "sites": [["Ra", "1a", 0, 0, 0], ["Ra", "2d", "1/3", "2/3", 0.335], ["Co", "1b", 0, 0, 0.5], ["Nb", "2d", "1/3", "2/3", 0.8236], ["O", "3e", 0.5, 0, 0], ["O", "6i", 0.1738, 0.8262, 0.6774]], "relaxed_in": "r²SCAN+U (U = 2.3 eV on Co)", "starting_structure": "a guess, made by putting other elements into another crystal's structure, with its cell estimated from like compounds, by learned potentials and a fit to DFT's volumes"}, "ground_state": {"method": "r²SCAN+U", "program": "dft", "energy_above_hull_meV_per_atom": 0, "band_gap_eV": 2.85, "band_gap_with_spin_orbit_eV": 2.84, "magnetic_order": "antiferromagnetic"}, "notes_on_the_results": {"notes": ["The gap with spin–orbit coupling is HSE06's, less the 0.01 eV that the coupling takes from the gap in r²SCAN+U on this structure.", "The remaining notes are on the crystal's structure and ground state.", "The crystal's relaxation began in space group C2/m with 15 atoms in the primitive cell, and ended within 0.03 Å of the higher symmetry of space group P-3m1."]}, "run_times": {"this_property": ["HSE06 single point with band energies (30 atoms, 12 k-points, bands at 3 k-points, spin-polarised): 73 s on 32 vCPUs (Intel Xeon)."]}}